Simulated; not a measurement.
{"formula": "Cu2SiS3", "space_group": "Cc", "property": "point defect", "of": {"defect": "S vacancy", "site": ["S", "4a", 0.3716, 0.4158, 0.1168]}, "method": {"name": "r²SCAN supercell at one k-point, searched from several starting structures in PBEsol, corrected for its size, and set against HSE06's band edges", "program": "VASP 6.6.1, with our DFT code for the band edges and the permittivity, and pydefect 0.10.1 for the correction", "known_error": "Seven anion vacancies' levels were 0.6 eV from measured ones on average; formation energies were 0.5 eV off for Schottky and Frenkel pairs, nearly all in halides, and a like calculation of neutral oxygen vacancies was 0.8 eV off."}, "notes": ["The remaining notes are on the crystal's structure and ground state.", "r²SCAN puts Cu's and Ag's filled d levels too high, so such a compound's gap is typically 0.6 to 1.1 eV too narrow, and can close."], "caution": "Some of these results are doubtful; see the notes after them.", "structure": {"cell": {"a": 6.308, "b": 11.103, "c": 6.288, "beta": 108.32}, "sites": [["Cu", "4a", 0, 0.0875, 0], ["Cu", "4a", 0, 0.2549, 0.4969], ["Si", "4a", 0.0215, 0.4152, 0.0197], ["S", "4a", 0.3716, 0.4158, 0.1168], ["S", "4a", 0.3821, 0.2387, 0.6171], ["S", "4a", 0.387, 0.0758, 0.1442]], "relaxed_in": "r²SCAN", "starting_structure": "a calculated one from the Materials Project"}, "values": {"host_band_gap_eV": 2.46, "stable_charges": [0, -1, -2], "further_charges_may_be_stable": true, "transition_levels": [{"charges": "0/-1", "above_valence_band_eV": 1.77, "below_conduction_band_eV": 0.68}, {"charges": "-1/-2", "above_valence_band_eV": 1.97, "below_conduction_band_eV": 0.48}], "formation_energy_with_fermi_level_at_valence_band_top_eV": {"0": 1.43, "-1": 3.2, "-2": 5.17, "-3": 7.82, "-4": 10.68}, "formation_energy_with_fermi_level_in_mid_gap_eV": 1.43, "growth_for_these_energies": {"favours_the_defect": "most", "chemical_potentials_from_elements_at_0_K_eV": {"S": -1.0}, "in_equilibrium_with": ["the phases into which the crystal would decompose, in its place", "solid Cu₄Si from our own calculations", "solid SiS₂ from the Materials Project"]}, "unpaired_electrons": {"0": 0, "-1": 1, "-2": 0}, "capture_of_a_carrier": {"charge_before": -1, "captures": "hole", "zero_phonon_line_eV": 1.77, "relaxation_energy_eV": 0.27, "mean_phonon_energy_meV": 28, "huang_rhys_factor": 9.5, "classical_barrier_to_nonradiative_capture_eV": 2.08, "emission_peak_if_radiative_eV": 1.5, "emission_width_at_300_K_eV": 0.29}}, "ground_state": {"method": "r²SCAN", "program": "our DFT code", "energy_above_hull_meV_per_atom": 6, "magnetic_order": "none"}, "notes_on_the_results": {"notes": ["Charges from +2 to −4 were calculated, in a supercell of 48 atoms whose images lie 9.6 Å apart. There, at one mean-value k-point, away from Γ, VASP relaxed 20 defect structures with PBEsol, and then, with r²SCAN, the best at each charge that the defect held. A relaxation stops, often at its first step in the second functional, once it is predicted to gain under 4 meV more in the first or 8 meV in the second, and that gain is counted. One that runs out of steps may have up to 50 meV left. The size correction (after Kumagai and Oba) uses a static permittivity of 9.0 to 10.7 by axis. Of three sites it is on the one that is lowest at a charge of +2, by 0.06 and 0.32 eV in PBEsol. Its other charges were started only there, and on another site its levels may differ.", "Aligned by the mean electrostatic potential, HSE06's valence-band top lies 0.72 eV below r²SCAN's, and its conduction-band bottom 0.11 eV above r²SCAN's, whose gap is 1.63 eV with the supercell's settings. Unless it is said below, a deep level stays put while those edges move, so its depth changes by that edge's shift.", "At a charge of 0, its nearest Si (at first 2.10 Å away) moves about 0.45 Å inwards, and its 3 nearest Cu (at first 2.28 Å away) move about 0.75 Å inwards. At a charge of −1, with one unpaired electron and 68% of the atoms' spin on one Si, three Cu and one S, its nearest Si (at first 2.10 Å away) moves about 0.6 Å inwards, and its 3 nearest Cu (at first 2.28 Å away) move about 0.7 Å inwards. At a charge of −2, one Si atom nearby moves 1.2 Å towards the site, and then has 3 Cu at 2.24 to 2.32 Å and 2 S at 2.26 to 2.68 Å.", "At a charge of −4 it or the atoms near it can rearrange, but the best such structure that was found misses being stable by 0.59 eV where it comes nearest: one Cu atom nearby moves 1.1 Å towards the site, and then has 2 S at 2.24 to 2.38 Å, 1 Si at 2.31 Å and 2 Cu at 2.39 to 2.42 Å, while one other Cu atom moves 1.1 Å towards the site.", "These energies put the crystal 6 meV per atom above its competing phases of other formulas, which is within the functional's error, so it is taken as level with them, which narrows the chemical potentials' range or fixes them.", "At a charge of −1 the defect can capture a hole from the valence-band top, which frees 1.77 eV. The atoms then move, by 2.5 amu^½ Å in mass-weighted distance, and give 0.27 eV to phonons, so the emission peaks at 1.50 eV. Of that relaxation, 0.04 eV is the correction for the cell's size, mostly for the ions' polarisation beyond it. The motion and its forces are only those within the cell. By the forces that set off that motion, the phonons' mean energy is 28 meV, and so the Huang–Rhys factor is 9.5. That makes the band 0.21 eV wide at half its height in the cold, and 0.29 eV at 300 K. The two states' parabolas cross 2.1 eV up, which is the classical barrier to capture without light. Any error in HSE06's gap passes into these energies. Stiff modes rule the phonons' mean energy, so the Huang–Rhys factor is a lower bound. In our tests in GaN, this method's emission peaks were 0.15 to 0.9 eV too low.", "With the Fermi level at the conduction-band bottom, Si on S's site and a distant vacancy of Si together cost 1.4 eV less, so there this vacancy may turn into such a pair.", "The size correction reaches 3.3 eV, so the energy at a charge of −3 and −4 is less sure. The charge −1 is stable by only 0.10 eV, which is within this method's error, so it may not be stable at all. Only the nearest neighbours are listed, so longer bonds may be left out. HSE06 often makes so wide a gap too narrow, by a few tenths of an eV or, in the widest, by over 2 eV, so levels may lie further from one edge or both than is given, and one just inside the true gap may be missed. The edges' error also passes into the formation energies of charged states, and of those with a shallow or localised carrier."]}, "run_times": {"this_property": ["Our DFT code, r²SCAN single point (12 atoms, 45 k-points): 6 s on 4 vCPUs (AMD EPYC 9R45).", "Our DFT code, HSE06 single point with band energies (12 atoms, 45 k-points, bands at 4 k-points): 86 s on 16 vCPUs (AMD EPYC).", "Our DFT code, r²SCAN single point with band energies (12 atoms, 108 k-points, bands at 4 k-points): 20 s on 4 vCPUs (AMD EPYC).", "Our DFT code, r²SCAN DFPT Γ-point phonons, permittivity and Born charges with their ground state (12 atoms, 80 k-points, further k-points of its own for the field's response): 86 s on 16 vCPUs (AMD EPYC).", "pydefect, finite-size charge corrections, 22 runs: 2 to 3 s each on 4 vCPUs (AMD EPYC), summing to 55 s.", "Its runs, timed or not, include those on the perfect crystal, and any on an element, but not those behind its hull of competing phases."]}}